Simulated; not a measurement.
{"formula": "Yb4Mg3H14", "space_group": "P-62m", "property": "large polarons", "method": {"name": "r²SCAN, by Fröhlich's model and Feynman's solution of it, from the band masses, the Born charges and the vibrations at Γ", "program": "dft", "known_error": "In our tests on six simple semiconductors and halides, the electrons' coupling lay within 20% of the value that follows from measurements in five (listed by Devreese, arXiv:cond-mat/0004497) and was half of it in CuCl (whose measured phonon we took from memory), and holes, edges of d or f bands and compounds of Pb, Bi or Po weren't tested."}, "notes": ["Masses are in electron masses, at the polar phonons' energy from each band edge, and α is the Fröhlich coupling. The model leaves out short-range forces, which can trap a carrier whatever its α.", "Here k is in the reciprocal vectors of the cell that is given.", "The values leave out spin–orbit coupling.", "The remaining notes are on the crystal's structure and ground state.", "r²SCAN binds trivalent Yb too weakly, by about 0.6 eV for each Yb atom beyond its usual error, and divalent YbCl₂ by 0.4, in our tests against measurement.", "r²SCAN puts ytterbium's filled 4f states too high, so the real gap may be much wider than r²SCAN's.", "With spin–orbit coupling a gap in r²SCAN is usually too narrow, so it needn't be nearer the real one than the gap without."], "caution": "Some of these results are doubtful; see the notes after them.", "values": {"electron_frohlich_coupling": null, "electron_polaron_binding_meV": null, "electron_polaron_mass_m_e": null, "hole_frohlich_coupling": null, "hole_polaron_binding_meV": null, "hole_polaron_mass_m_e": null, "mean_longitudinal_polar_phonon_meV": null}, "structure": {"cell": {"a": 6.115, "c": 6.712}, "sites": [["Yb", "2c", "1/3", "2/3", 0], ["Yb", "2e", 0, 0, 0.2339], ["Mg", "3g", 0.4383, 0, 0.5], ["H", "2d", "1/3", "2/3", 0.5], ["H", "3f", 0.7367, 0, 0], ["H", "3g", 0.7739, 0, 0.5], ["H", "6i", 0.382, 0, 0.2163]], "relaxed_in": "r²SCAN", "starting_structure": "a calculated one from the Materials Project"}, "ground_state": {"method": "r²SCAN", "program": "dft", "energy_above_hull_meV_per_atom": 14, "magnetic_order": "none"}, "notes_on_the_results": {"notes": ["A vibration at Γ is imaginary, at 119i cm⁻¹, so the crystal would distort. That vibration's kinetic energy is 66% H and 34% Yb.", "ε∞ is 8.76. What follows is for the undistorted crystal, and leaves out any vibration that stays imaginary with the long wave's own field. By the others, 1/ε∞ − 1/ε₀, as a mean over directions, is 0.0510. The longitudinal polar modes that screen most lie between 31 and 132 meV. One mean stands for them only roughly. Of all this, only ε∞ counts as a value.", "Electrons, at a point near k = (0.39, 0.23, 0.5): the conductivity mass is 0.92, and α uses ⟨√m⟩² = 1.1. Summed over the polar modes, α is 0.74, and with a mean phonon of 79 meV the length √(ħ/2mω) is 6.6 Å. The polaron is bound by 58.9 meV, and its mass is 1.1. With the band's anisotropy, the coupling is taken to add to the polaron's mass as α = 0.91 would in a round band. By direction and band, the masses run from about 0.55 to 3.4 or more, so one mass stands for them only roughly. None of these numbers for the electrons counts as a value, since the crystal would distort.", "Holes, at L: their bands are flat in some direction, so they have no mass, and the model doesn't apply.", "A semilocal functional puts the filled 4f levels of Yb too high, which tends to make the screening too strong. A hole in those levels may really stay on one atom, which the model leaves out.", "With so narrow a calculated gap, ε∞ and a light band's mass can be far off, and the polarons' values with them."]}, "run_times": {"this_property": ["r²SCAN DFPT Γ-point phonons, permittivity and Born charges with their ground state (21 atoms, 6×6×6 k-mesh, 6×6×6 k-mesh for the field's response in a reduced basis): 17 min on 16 vCPUs (AMD EPYC).", "r²SCAN single point with band energies, 2 runs (21 atoms, 5×5×5 k-mesh): 10 s (bands at 99 k-points) and 15 s (bands at 49 k-points) on 16 vCPUs.", "r²SCAN single point with band energies, 4 runs (21 atoms, 5×5×5 k-mesh): from 9 s (bands at 1 k-point) to 15 s (bands at 15 k-points) on 4 vCPUs (AMD EPYC), summing to 50 s.", "Together these used 4.6 vCPU-hours."]}}